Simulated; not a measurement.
{"material": "amorphous Sb₃₅Se₆₅", "family": "infrared chalcogenide glasses", "design": {"base": "Sb", "second": "Se", "second_percent": 65, "third": null, "third_percent": 0, "fourth": null, "fourth_percent": 0}, "nominal_atomic_percent": {"Sb": 35.0, "Se": 65.0}, "method": "One cell of this glass. A learned potential (a NEP) made a melt of about 99 atoms at 1400 K. The DFT code then cooled it on r²SCAN+rVV10's own forces, from 1200 to 300 K at 14 K/ps under 0.3 GPa, at Γ, with large-core PAW datasets, a cutoff of 300 eV, a smearing of 0.15 eV, steps of 10 fs and a loose convergence of the electrons. It then relaxed the atoms and the volume at 0 K, with its usual datasets. One cell's values scatter about the glass's. The load was chosen to bring six trial glasses near their measured densities when a learned potential cooled them. So fast a quench leaves more disorder than a real glass has, and the composition may really crystallise or unmix. The DFT code calculated the cells in r²SCAN+rVV10 at Γ, without spin. A cell counts as relaxed if no force is over 0.15 eV/Å. A learned potential proposes how the ions follow a strain or a field, and directions in which it slides are pinned. That can leave one cell's modulus a fifth too high. The moduli are Voigt's averages, an upper bound. Neighbours are counted within 0.4 Å of the sum of their covalent radii but not across four-membered rings, and their means are over the atoms. The mean bond length averages each kind of bond's median. The formation energy is from the elements' crystals, in the same build and at the same cutoff but on their own k-meshes, with no correction. The electrons' responses are plain r²SCAN's. ε∞ and the Born charges are by perturbation theory, on a shifted 2×2×2 mesh. The spectrum is the DFT code's, of independent electrons on a 2×2×2 mesh, with the empty bands raised by HSE06's shift. Tauc's line is fitted where α is 100,000 to 400,000 per cm. The index is at 1550 nm, from that spectrum alone. The index leaves out the defects' absorption, below the Tauc gap or under 0.25 eV in r²SCAN. From that cut up to the foot of the range of Tauc's fit, or to 0.2 eV above the cut if that is higher, ε₂ is capped by a curve of Tauc's form, (1 − cut/E)², which is scaled to meet the spectrum there, so that ε₂ falls to zero with no step. That shape is a choice. The cut, and the share of ε₂ that the cap keeps, are the whole glass's. A nearly gapless cell's index can be a fifth from the others'. In plain r²SCAN this cell's gap is 1.37 eV at Γ, but 1.19 eV on the spectrum's mesh, so a gap at Γ overstates its band gap.", "check_against_measurements": "None of these values has been checked against measurements.", "atoms_in_the_cell": {"Sb": 34, "Se": 63}, "density_g_per_cm3": 5.045, "youngs_modulus_gpa": null, "mean_coordination": 2.371, "mean_bond_length_angstrom": 2.605, "formation_energy_ev_per_atom": -0.157, "static_dielectric_constant": 19.271, "refractive_index": 3.103, "tauc_gap_ev": 1.454, "bulk_modulus_gpa": null, "shear_modulus_gpa": null, "electronic_dielectric_constant": 9.687, "hse06_gap_between_levels_at_gamma_ev": 1.804, "failures": [], "structure_relaxed_by_dft": {"cubic_cell_side_angstrom": 14.423, "positions_angstrom": {"Sb": [[5.684, 6.333, 2.893], [0.321, 0.273, 12.132], [12.676, 9.235, 2.228], [3.574, 2.251, 4.565], [7.618, 5.987, 10.038], [3.482, 11.385, 5.598], [10.271, 12.396, 2.397], [10.159, 2.57, 7.837], [11.269, 6.929, 12.819], [9.635, 11.204, 11.141], [1.07, 6.796, 0.916], [9.232, 14.316, 5.489], [12.181, 2.99, 12.879], [1.158, 0.03, 2.005], [11.433, 6.773, 5.088], [11.31, 8.321, 8.839], [13.104, 11.394, 11.906], [8.078, 3.179, 2.811], [3.982, 5.391, 6.663], [2.214, 7.803, 11.116], [7.941, 8.802, 7.201], [6.991, 8.923, 13.003], [0.486, 7.583, 5.636], [3.628, 9.894, 0.068], [13.63, 12.912, 8.281], [9.194, 0.135, 14.316], [6.817, 11.914, 3.684], [6.388, 12.835, 12.118], [2.988, 12.015, 9.891], [13.3, 3.423, 5.224], [6.245, 3.281, 12.503], [13.76, 5.228, 10.065], [10.472, 5.626, 1.475], [5.655, 0.077, 7.113]], "Se": [[11.375, 11.877, 4.684], [8.096, 7.015, 3.534], [0.222, 11.854, 6.045], [2.809, 5.4, 10.204], [14.213, 8.883, 0.152], [8.865, 10.336, 3.109], [14.088, 7.541, 11.343], [10.524, 8.21, 1.04], [12.814, 5.418, 6.838], [12.637, 8.887, 6.026], [9.864, 2.424, 1.057], [3.644, 2.881, 12.359], [1.154, 9.46, 3.867], [3.475, 0.765, 13.394], [12.67, 4.978, 0.093], [2.958, 6.806, 13.468], [12.421, 13.765, 11.113], [1.734, 8.73, 7.714], [8.4, 0.314, 11.868], [7.399, 11.734, 9.997], [6.377, 4.236, 8.586], [7.143, 2.573, 10.105], [3.8, 2.084, 7.117], [6.149, 4.245, 1.412], [4.513, 13.698, 4.889], [3.704, 8.033, 6.608], [11.236, 5.277, 10.652], [13.345, 13.231, 4.67], [0.102, 3.577, 11.933], [2.655, 8.133, 2.635], [6.962, 0.838, 2.95], [12.597, 2.524, 8.902], [4.263, 12.289, 1.027], [5.902, 8.893, 0.938], [9.736, 8.546, 11.032], [9.067, 5.761, 13.646], [0.924, 12.251, 12.94], [9.534, 6.754, 7.585], [4.678, 11.442, 7.945], [13.219, 6.398, 3.175], [7.67, 12.332, 6.157], [8.568, 11.007, 13.554], [6.742, 0.324, 0.65], [4.487, 14.003, 10.638], [1.501, 13.948, 8.977], [12.114, 11.545, 0.877], [6.812, 5.79, 5.228], [13.406, 1.128, 14.281], [6.413, 8.136, 9.209], [13.801, 10.586, 9.458], [1.202, 1.109, 4.375], [10.747, 2.842, 5.282], [10.099, 14.406, 7.921], [3.174, 1.462, 1.278], [5.383, 9.939, 4.463], [7.357, 1.746, 5.913], [2.575, 4.717, 4.578], [1.864, 5.05, 8.078], [2.433, 12.145, 2.507], [9.961, 10.396, 7.993], [5.799, 5.777, 11.968], [4.856, 10.183, 12.115], [13.999, 1.823, 7.153]]}}, "notes_on_the_results": {"why_null": "Values of youngs_modulus_gpa, bulk_modulus_gpa and shear_modulus_gpa that aren't known to be sound are left out."}, "run_times": ["melt and quench on a learned NEP in LAMMPS, and an anneal on PET-MAD-S 1.6, of which only 4 hot melts are used here, 6 runs (97 to 102 atoms): 895 to 1,248 s each on 4 vCPUs (AMD EPYC).", "r²SCAN+rVV10 dynamics in the DFT code, for one of a quench's four stages, 16 runs (97 to 102 atoms): 2,012 to 8,867 s each on 16 vCPUs (AMD EPYC, Intel Xeon).", "r²SCAN+rVV10 relaxation, 4 runs (97 to 102 atoms): 119 to 340 s each on 8 vCPUs (Intel Xeon).", "r²SCAN+rVV10 elastic constants in the DFT code, with the ions' moves proposed by the learned potential PET-MAD-S 1.6, 4 runs (97 to 102 atoms): 197 to 415 s each on 16 vCPUs (AMD EPYC, Intel Xeon).", "r²SCAN optical spectrum and HSE06 levels in the DFT code, 4 runs (97 to 102 atoms): 212 to 313 s each on 16 vCPUs (AMD EPYC, Intel Xeon).", "r²SCAN response to a field in the DFT code, 4 runs (97 to 102 atoms): 443 to 1,231 s each on 16 vCPUs (AMD EPYC, Intel Xeon).", "r²SCAN+rVV10 force constants in the DFT code, along moves proposed by the learned potential PET-MAD-S 1.6, 4 runs (97 to 102 atoms): 129 to 328 s each on 16 vCPUs (AMD EPYC, Intel Xeon)."]}